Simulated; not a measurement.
{"material": "P6₃/mmc RhTe(10-10) on Fm-3m CoSi₂(111)", "family": "joints between two conductors", "design": {"substrate": "CoSi2", "film": "RhTe", "fit": 1}, "method": "One abrupt interface between two stoichiometric slabs in vacuum, at 0 K, with the film strained to the substrate. Indices are on the axes of each space group's standard setting. Each crystal was relaxed beforehand in r²SCAN+rVV10 in VASP. The learned potential PET-MAD ranked its faces and endings, and with D3 chose the arrangement, and but for magnetic metals and some other magnets set the film's thinning and inner displacements and each slab's far face, which DFT holds as they are. r²SCAN+rVV10 in our DFT code (PAW, 480 eV, dipole correction) relaxed up to 6 Å on each side of the interface, and the same atoms of each slab alone, for up to three pairs of endings. The values are those of the pair with the highest work of separation less the cost of its two cuts, which is the potential's less what the bare slabs gain in DFT.", "check_against_measurements": {"summary": "The works were compared with published values for 30 pairs. The 6 pairs of solid elements, whose values rest on estimated surface energies, were 0.27 J/m² off (root mean square), but the 24 of a metal on a carbide, nitride or boride, mostly measured as liquid drops and then raised by 28% (the median by which the solid metals' calculated surface energies exceed their liquids' measured surface tensions), were 1.3 J/m² too high on average, and their differences hardly beat predicting none (1.15 against 1.26 J/m²). The work functions of 41 faces, nearly all of elements, were 0.31 eV off, and 0.11 eV too low on average. Works between other compounds, and the distance, are unchecked. About a fifth of the library was added after this comparison: most of its magnets, ordered alloys and semimetals, every crystal of over 24 atoms, and those with Pr, Nd or a noble gas.", "properties": {"work of separation": {"bar": "missed, with an error in a change of 1.18 J/m², against a bar of 0.45 and 1.44 for predicting no change", "least_change_taken_as_resolved": "1.45 J/m²"}, "contact potential": {"bar": "missed, with an error in a change of 0.41 eV, against a bar of 0.30 and 0.82 for predicting no change", "least_change_taken_as_resolved": "0.45 eV"}}}, "warnings": ["Nothing tests how far the two crystals would react in time, or whether this interface could be grown. Other faces, endings or oxygen contents can give very different values."], "caution": "Some of these results are doubtful; see the notes after them.", "substrate": {"formula": "CoSi2", "space_group": "Fm-3m", "lattice_lengths_A": [5.308, 5.308, 5.308], "face": "(111)", "cells_in_the_ending": 1, "outer_planes_before_relaxing": "Si, Co at 0.8 Å, Si at 1.5 Å", "on_the_relaxed_bare_face": "each element's outermost atom lies at a depth of 0.0 Å for Si and 0.7 Å for Co", "bare_work_function_eV": 5.23}, "film": {"formula": "RhTe", "space_group": "P6_3/mmc", "lattice_lengths_A": [4.006, 4.006, 5.693], "face": "(10-10)", "cells_in_the_ending": 1, "outer_planes_before_relaxing": "Te, Rh₂ at 1.2 Å, Te at 2.3 Å", "on_the_relaxed_bare_face": "each element's outermost atom lies at a depth of 0.0 Å for Te and 1.3 Å for Rh", "note": "The lattice lengths are the unstrained crystal's, and the bare levels the strained film's.", "bare_work_function_eV": 4.81}, "fit": "6 cells of RhTe(10-10) on 11 of CoSi₂(111), with [2-42-3] along [2-31], in 134.2 Å² and 228 atoms; the film is strained by +2.1% and −4.0% in the plane and +1.5% along its normal", "values": {"work_of_separation_J_per_m2": 1.82, "shortest_distance_across_A": 2.29, "contact_potential_eV": -0.42}, "standard_errors": {}, "definitions": {"work_of_separation_J_per_m2": "The energy to part the interface into two relaxed slabs, with the film still strained.", "shortest_distance_across_A": "The shortest distance between an atom of the substrate and one of the film.", "contact_potential_eV": "The film's work function less the substrate's, on the bare faces that join."}, "search": ["the learned potential PET-MAD, with D3's dispersion, relaxed 32 placings, and has a work of separation of 1.80 J/m² for this one", "CoSi₂ ends, before relaxing and in one cell of its face, in Si, Co at 0.8 Å, Si at 1.5 Å", "RhTe ends, before relaxing and in one cell of its face, in Te, Rh₂ at 1.2 Å, Te at 2.3 Å"], "other_endings": [], "bonding": "shortest distance across 2.29 Å (Rh–Si, the film's atom first); contacts within 1.17 times their covalent radii and 0.7 Å of both atoms' shortest: Rh–Si 14.2 per nm² at 2.29–2.77 Å, Rh–Co 6.7 per nm² at 2.50–2.99 Å, Te–Co 3.7 per nm² at 2.54–2.66 Å, Te–Si 6.0 per nm² at 2.61–2.90 Å", "structure": {"cell_A": [[-1.877, 9.751, 0.0], [-13.136, -3.25, 0.0], [0.0, 0.0, 38.4]], "symbols": "Si Co Si Si Co Si Si Co Si Si Co Si Si Co Si Si Co Si Si Co Si Si Co Si Si Co Si Si Co Si Si Co Si Si Co Si Si Co Si Si Co Si Si Co Si Si Co Si Si Co Si Si Co Si Si Co Si Si Co Si Si Co Si Si Co Si Si Co Si Si Co Si Si Co Si Si Co Si Si Co Si Si Co Si Si Co Si Si Co Si Si Co Si Si Co Si Si Co Si Si Co Si Si Co Si Si Co Si Si Co Si Si Co Si Si Co Si Si Co Si Si Co Si Si Co Si Si Co Si Si Co Si Te Rh Rh Te Te Rh Rh Te Te Rh Rh Te Te Rh Rh Te Te Rh Rh Te Te Rh Rh Te Te Rh Rh Te Te Rh Rh Te Te Rh Rh Te Te Rh Rh Te Te Rh Rh Te Te Rh Rh Te Te Rh Rh Te Te Rh Rh Te Te Rh Rh Te Te Rh Rh Te Te Rh Rh Te Te Rh Rh Te Te Rh Rh Te Te Rh Rh Te Te Rh Rh Te Te Rh Rh Te Te Rh Rh Te Te Rh Rh Te", "substrate_atoms": 132, "positions_from_the_learned_potential_A": [[-11.27, 2.17, 6.69], [-11.26, -0.0, 7.31], [-9.39, 1.08, 8.08], [-11.26, 0.0, 9.61], [-9.39, 1.08, 10.38], [-11.26, 2.17, 11.15], [-9.41, 1.11, 12.67], [-11.27, 2.22, 13.5], [-11.26, 0.06, 14.25], [-11.27, 2.28, 15.72], [-11.27, 0.15, 16.63], [-9.15, 0.95, 17.49], [-13.14, 5.42, 6.69], [-13.14, 3.25, 7.31], [-11.26, 4.33, 8.08], [-13.14, 3.25, 9.61], [-11.27, 4.33, 10.38], [-13.14, 5.42, 11.15], [-11.27, 4.36, 12.68], [-13.15, 5.41, 13.5], [-13.17, 3.28, 14.3], [-13.14, 5.43, 15.8], [-13.22, 3.28, 16.71], [-11.32, 4.53, 17.37], [-7.51, 2.17, 6.69], [-7.51, -0.0, 7.31], [-5.63, 1.08, 8.08], [-7.51, 0.0, 9.61], [-5.64, 1.08, 10.38], [-7.51, 2.17, 11.15], [-5.66, 1.08, 12.66], [-7.53, 2.19, 13.44], [-7.51, -0.0, 14.1], [-7.54, 2.11, 15.71], [-7.48, -0.04, 16.32], [-5.51, 0.73, 17.08], [-9.39, 5.42, 6.69], [-9.39, 3.25, 7.31], [-7.51, 4.33, 8.08], [-9.39, 3.25, 9.61], [-7.51, 4.33, 10.38], [-9.39, 5.42, 11.15], [-7.51, 4.33, 12.66], [-9.38, 5.43, 13.47], [-9.37, 3.28, 14.27], [-9.34, 5.47, 15.72], [-9.34, 3.34, 16.6], [-7.38, 4.35, 16.87], [-9.39, -1.08, 6.69], [-11.26, 6.5, 7.31], [-9.39, 7.58, 8.08], [-11.26, 6.5, 9.61], [-9.39, 7.58, 10.38], [-9.39, -1.08, 11.15], [-9.41, 7.58, 12.67], [-9.43, -1.06, 13.43], [-11.27, 6.52, 14.22], [-9.43, -0.98, 15.69], [-11.2, 6.59, 16.51], [-9.21, 7.58, 17.11], [-3.76, 2.17, 6.69], [-3.76, -0.0, 7.31], [-1.88, 1.08, 8.08], [-3.76, 0.0, 9.61], [-1.88, 1.08, 10.38], [-3.76, 2.17, 11.15], [-1.84, 1.09, 12.66], [-3.76, 2.05, 13.49], [-3.77, -0.11, 14.29], [-3.73, 2.03, 15.75], [-5.73, 8.78, 16.82], [-1.31, 1.48, 17.73], [-5.64, 5.42, 6.69], [-5.63, 3.25, 7.31], [-3.76, 4.33, 8.08], [-5.63, 3.25, 9.61], [-3.76, 4.33, 10.38], [-5.63, 5.42, 11.15], [-3.72, 4.27, 12.68], [-5.59, 5.34, 13.41], [-5.61, 3.17, 14.23], [-5.5, 5.26, 15.64], [-5.58, 3.03, 16.58], [-3.71, 4.3, 17.26], [-5.64, -1.08, 6.69], [-7.51, 6.5, 7.31], [-5.63, 7.58, 8.08], [-7.51, 6.5, 9.61], [-5.64, 7.58, 10.38], [-5.63, -1.08, 11.15], [-5.6, 7.54, 12.66], [-5.62, -1.1, 13.37], [-7.45, 6.46, 14.13], [-5.7, -1.18, 15.55], [-7.25, 6.51, 16.41], [-5.59, 6.69, 18.07], [-13.14, -1.08, 6.69], [-1.88, 9.75, 7.31], [-11.26, -2.17, 8.08], [-0.0, 0.0, 9.61], [-11.27, -2.17, 10.38], [-13.14, -1.08, 11.15], [-11.26, -2.19, 12.67], [-13.1, -1.05, 13.42], [-0.01, 0.02, 14.21], [-13.13, -1.0, 15.64], [-13.14, -3.16, 16.49], [-11.29, -2.1, 17.02], [-1.88, 5.42, 6.69], [-1.88, 3.25, 7.31], [-13.14, 1.08, 8.08], [-1.88, 3.25, 9.61], [-13.14, 1.08, 10.38], [-1.88, 5.42, 11.15], [-13.14, 1.12, 12.68], [-1.88, 5.43, 13.47], [-1.89, 3.24, 14.16], [-1.98, 5.48, 15.74], [-1.97, 3.19, 16.39], [-13.32, 1.07, 17.06], [-3.76, 8.67, 6.69], [-3.76, 6.5, 7.31], [-1.88, 7.58, 8.08], [-3.76, 6.5, 9.61], [-1.88, 7.58, 10.38], [-3.76, 8.67, 11.15], [-1.88, 7.6, 12.68], [-3.76, 8.69, 13.44], [-3.76, 6.53, 14.19], [-3.74, 8.72, 15.71], [-3.88, 6.59, 16.47], [-2.08, 7.75, 17.33], [-5.21, 5.86, 31.71], [-7.5, 6.16, 30.42], [-5.73, 8.27, 30.43], [-4.27, 0.99, 29.41], [-6.62, 7.22, 28.2], [-8.97, 7.49, 27.06], [-5.2, -0.1, 27.06], [-2.86, -0.36, 25.83], [-5.21, 5.87, 24.72], [-7.65, 6.2, 23.56], [-5.63, 8.32, 23.48], [-4.24, 1.04, 22.45], [-6.75, 7.34, 21.35], [-6.08, 5.15, 20.16], [-3.59, 5.81, 18.98], [-2.76, -0.26, 18.96], [-11.78, 4.24, 31.71], [-14.07, 4.53, 30.42], [-12.3, 6.64, 30.43], [-10.84, -0.64, 29.41], [-13.19, 5.6, 28.2], [-2.4, 9.12, 27.06], [-11.77, -1.72, 27.06], [-9.43, -1.99, 25.83], [-11.78, 4.24, 24.72], [-14.11, 4.47, 23.5], [-12.29, 6.7, 23.49], [-10.84, -0.67, 22.35], [-13.33, 5.56, 21.14], [-11.07, 2.32, 18.14], [-11.09, 4.8, 19.83], [-11.43, 7.22, 19.0], [-6.15, -1.18, 31.71], [-8.44, -0.88, 30.42], [-6.67, 1.23, 30.43], [-7.09, 3.7, 29.41], [-7.56, 0.18, 28.2], [-9.91, 0.45, 27.06], [-8.02, 2.61, 27.06], [-5.68, 2.34, 25.83], [-6.15, -1.18, 24.72], [-8.51, -0.87, 23.49], [-6.6, 1.3, 23.49], [-7.04, 3.86, 22.38], [-7.5, 0.24, 21.24], [-7.72, 7.13, 18.93], [-5.28, 0.03, 19.3], [-5.82, 2.64, 19.06], [-12.72, -2.8, 31.71], [-1.87, 0.74, 30.42], [-13.23, -0.4, 30.43], [-13.65, 2.07, 29.41], [-0.99, 1.8, 28.2], [-3.34, 2.07, 27.06], [-1.45, 4.24, 27.06], [-12.25, 0.72, 25.83], [-12.72, -2.8, 24.72], [-1.89, 0.68, 23.54], [-13.22, -0.35, 23.46], [-13.65, 2.07, 22.38], [-1.01, 1.77, 21.21], [-2.45, 8.23, 19.72], [-12.45, -2.48, 19.06], [-12.0, 0.06, 19.21], [-8.96, 1.53, 31.71], [-11.26, 1.83, 30.42], [-9.48, 3.93, 30.43], [-9.9, 6.4, 29.41], [-10.37, 2.89, 28.2], [-12.72, 3.16, 27.06], [-10.83, 5.32, 27.06], [-8.49, 5.05, 25.83], [-8.96, 1.53, 24.72], [-11.32, 1.74, 23.56], [-9.46, 3.95, 23.44], [-10.0, 6.32, 22.28], [-10.41, 2.71, 21.25], [-7.82, -0.62, 18.83], [-8.53, 2.0, 19.55], [-8.57, 4.64, 19.19], [-2.39, 3.15, 31.71], [-4.69, 3.45, 30.42], [-2.91, 5.56, 30.43], [-3.33, 8.03, 29.41], [-3.8, 4.51, 28.2], [-6.16, 4.78, 27.06], [-4.27, 6.95, 27.06], [-1.93, 6.68, 25.83], [-2.4, 3.16, 24.72], [-4.76, 3.45, 23.62], [-2.86, 5.57, 23.46], [-3.29, 7.98, 22.28], [-3.75, 4.46, 21.18], [-3.44, 2.01, 20.24], [-1.51, 3.52, 18.97], [-14.06, 2.92, 19.17]], "relaxed_positions_A": [[-11.27, 2.17, 6.69], [-11.26, -0.0, 7.31], [-9.39, 1.08, 8.08], [-11.26, 0.0, 9.61], [-9.39, 1.08, 10.38], [-11.26, 2.17, 11.15], [-9.4, 1.11, 12.67], [-11.26, 2.21, 13.48], [-11.24, 0.04, 14.24], [-11.3, 2.23, 15.71], [-11.23, 0.09, 16.62], [-9.09, 0.96, 17.52], [-13.14, 5.42, 6.69], [-13.14, 3.25, 7.31], [-11.26, 4.33, 8.08], [-13.14, 3.25, 9.61], [-11.27, 4.33, 10.38], [-13.14, 5.42, 11.15], [-11.25, 4.36, 12.68], [-13.12, 5.41, 13.49], [-13.16, 3.28, 14.3], [-13.14, 5.41, 15.81], [-13.22, 3.24, 16.71], [-11.35, 4.51, 17.4], [-7.51, 2.17, 6.69], [-7.51, -0.0, 7.31], [-5.63, 1.08, 8.08], [-7.51, 0.0, 9.61], [-5.64, 1.08, 10.38], [-7.51, 2.17, 11.15], [-5.64, 1.08, 12.66], [-7.51, 2.18, 13.44], [-7.5, 0.0, 14.11], [-7.54, 2.12, 15.71], [-7.45, -0.03, 16.33], [-5.48, 0.77, 17.1], [-9.39, 5.42, 6.69], [-9.39, 3.25, 7.31], [-7.51, 4.33, 8.08], [-9.39, 3.25, 9.61], [-7.51, 4.33, 10.38], [-9.39, 5.42, 11.15], [-7.51, 4.34, 12.68], [-9.37, 5.44, 13.47], [-9.37, 3.28, 14.24], [-9.34, 5.48, 15.74], [-9.35, 3.34, 16.56], [-7.41, 4.36, 16.92], [-9.39, -1.08, 6.69], [-11.26, 6.5, 7.31], [-9.39, 7.58, 8.08], [-11.26, 6.5, 9.61], [-9.39, 7.58, 10.38], [-9.39, -1.08, 11.15], [-9.39, 7.59, 12.67], [-9.41, -1.07, 13.44], [-11.26, 6.52, 14.23], [-9.41, -1.02, 15.72], [-11.21, 6.57, 16.54], [-9.2, 7.59, 17.14], [-3.76, 2.17, 6.69], [-3.76, -0.0, 7.31], [-1.88, 1.08, 8.08], [-3.76, 0.0, 9.61], [-1.88, 1.08, 10.38], [-3.76, 2.17, 11.15], [-1.85, 1.09, 12.66], [-3.75, 2.09, 13.49], [-3.74, -0.07, 14.27], [-3.74, 2.07, 15.75], [-5.69, 8.86, 16.91], [-1.57, 1.34, 17.46], [-5.64, 5.42, 6.69], [-5.63, 3.25, 7.31], [-3.76, 4.33, 8.08], [-5.63, 3.25, 9.61], [-3.76, 4.33, 10.38], [-5.63, 5.42, 11.15], [-3.73, 4.29, 12.68], [-5.59, 5.36, 13.44], [-5.62, 3.19, 14.22], [-5.51, 5.27, 15.67], [-5.6, 3.06, 16.59], [-3.72, 4.33, 17.22], [-5.64, -1.08, 6.69], [-7.51, 6.5, 7.31], [-5.63, 7.58, 8.08], [-7.51, 6.5, 9.61], [-5.64, 7.58, 10.38], [-5.63, -1.08, 11.15], [-5.59, 7.55, 12.67], [-5.59, -1.09, 13.39], [-7.46, 6.48, 14.15], [-5.65, -1.16, 15.58], [-7.22, 6.54, 16.45], [-5.56, 6.71, 18.12], [-13.14, -1.08, 6.69], [-1.88, 9.75, 7.31], [-11.26, -2.17, 8.08], [-0.0, 0.0, 9.61], [-11.27, -2.17, 10.38], [-13.14, -1.08, 11.15], [-11.25, -2.19, 12.68], [-13.11, -1.06, 13.42], [0.01, 0.02, 14.2], [-13.09, -1.03, 15.64], [-13.14, -3.18, 16.46], [-11.34, -2.13, 17.15], [-1.88, 5.42, 6.69], [-1.88, 3.25, 7.31], [-13.14, 1.08, 8.08], [-1.88, 3.25, 9.61], [-13.14, 1.08, 10.38], [-1.88, 5.42, 11.15], [-13.13, 1.12, 12.68], [-1.87, 5.44, 13.46], [-1.87, 3.27, 14.15], [-1.97, 5.48, 15.74], [-1.97, 3.22, 16.39], [-13.28, 1.02, 17.08], [-3.76, 8.67, 6.69], [-3.76, 6.5, 7.31], [-1.88, 7.58, 8.08], [-3.76, 6.5, 9.61], [-1.88, 7.58, 10.38], [-3.76, 8.67, 11.15], [-1.87, 7.6, 12.68], [-3.75, 8.69, 13.45], [-3.74, 6.53, 14.2], [-3.73, 8.71, 15.73], [-3.87, 6.59, 16.51], [-2.04, 7.72, 17.38], [-5.18, 5.89, 31.81], [-7.48, 6.19, 30.52], [-5.7, 8.3, 30.52], [-4.24, 1.02, 29.51], [-6.59, 7.25, 28.29], [-8.94, 7.52, 27.16], [-5.18, -0.07, 27.16], [-2.84, -0.33, 25.93], [-5.18, 5.9, 24.82], [-7.6, 6.21, 23.67], [-5.6, 8.34, 23.6], [-4.23, 1.04, 22.54], [-6.72, 7.35, 21.45], [-6.08, 5.16, 20.24], [-3.58, 5.74, 19.02], [-2.76, -0.3, 19.17], [-11.75, 4.27, 31.81], [-14.04, 4.56, 30.52], [-12.27, 6.67, 30.52], [-10.81, -0.61, 29.51], [-13.16, 5.63, 28.29], [-2.37, 9.15, 27.16], [-11.74, -1.69, 27.16], [-9.4, -1.96, 25.93], [-11.75, 4.27, 24.82], [-14.07, 4.49, 23.6], [-12.25, 6.73, 23.63], [-10.82, -0.65, 22.44], [-13.3, 5.54, 21.23], [-11.03, 2.29, 18.08], [-11.13, 4.71, 19.78], [-11.34, 7.2, 19.05], [-6.12, -1.15, 31.81], [-8.41, -0.85, 30.52], [-6.64, 1.26, 30.52], [-7.06, 3.73, 29.51], [-7.53, 0.21, 28.29], [-9.88, 0.48, 27.16], [-7.99, 2.64, 27.16], [-5.65, 2.37, 25.93], [-6.12, -1.15, 24.82], [-8.47, -0.85, 23.59], [-6.58, 1.33, 23.63], [-7.02, 3.85, 22.48], [-7.49, 0.25, 21.31], [-7.68, 7.17, 18.98], [-5.29, 0.12, 19.31], [-5.8, 2.69, 19.09], [-12.69, -2.77, 31.81], [-1.85, 0.77, 30.52], [-13.21, -0.37, 30.52], [-13.63, 2.1, 29.51], [-0.96, 1.83, 28.29], [-3.31, 2.1, 27.16], [-1.42, 4.27, 27.16], [-12.22, 0.75, 25.93], [-12.69, -2.77, 24.82], [-1.89, 0.73, 23.65], [-13.2, -0.31, 23.59], [-13.62, 2.1, 22.46], [-1.01, 1.88, 21.32], [-2.41, 8.14, 19.79], [-12.98, -2.39, 19.04], [-11.82, -0.05, 19.16], [-8.93, 1.56, 31.81], [-11.23, 1.86, 30.52], [-9.45, 3.96, 30.52], [-9.87, 6.43, 29.51], [-10.34, 2.92, 28.29], [-12.7, 3.19, 27.16], [-10.81, 5.35, 27.16], [-8.47, 5.08, 25.93], [-8.94, 1.56, 24.82], [-11.28, 1.78, 23.63], [-9.44, 4.02, 23.57], [-9.94, 6.43, 22.41], [-10.34, 2.77, 21.36], [-7.78, -0.6, 18.87], [-8.55, 1.97, 19.63], [-8.54, 4.66, 19.26], [-2.37, 3.18, 31.81], [-4.66, 3.48, 30.52], [-2.88, 5.59, 30.52], [-3.3, 8.06, 29.51], [-3.78, 4.54, 28.29], [-6.13, 4.81, 27.16], [-4.24, 6.98, 27.16], [-1.9, 6.71, 25.93], [-2.37, 3.19, 24.82], [-4.73, 3.48, 23.74], [-2.84, 5.61, 23.56], [-3.25, 8.02, 22.38], [-3.77, 4.5, 21.3], [-3.44, 2.06, 20.32], [-1.32, 3.33, 18.98], [-14.04, 2.83, 19.21]], "largest_force_eV_per_A": 0.059}, "notes_on_the_results": {"warnings": ["The joined cell has rearranged, moving an atom of Si in CoSi₂ by 1.2 Å and an atom of Rh in RhTe by 2.8 Å, and another search could end elsewhere.", "The crystals have begun to react or mix, and the values include that. These atoms have lost at least half of their shortest bonds to their own crystal, and are bonded to the other: 1 Te of RhTe (from Rh to Co)."]}, "run_times": ["structure search with the learned potential PET-MAD and D3 (228 atoms): 737 s on 16 vCPUs (AMD EPYC).", "r²SCAN+rVV10 relaxation of a slab in our DFT code, 3 runs (96 to 228 atoms): 200 to 1,628 s each on 16 vCPUs (Intel Xeon).", "r²SCAN+rVV10 single point of a slab in our DFT code (228 atoms): 475 s on 60 vCPUs (Intel Xeon).", "r²SCAN+rVV10 single point of a slab in our DFT code, 2 runs (96 to 132 atoms): 99 to 327 s each on 16 vCPUs (Intel Xeon)."]}